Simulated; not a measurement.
{"material": "amorphous C₇₆Si₁₃H₁₁ at 2.265 g/cm³", "nominal_atomic_percent": {"C": 76.0, "H": 11.0, "Si": 13.0}, "how_its_cells_were_made": "Learned potentials (NEPs) cooled 6 melts of about 108 atoms (starting temperature 4000 K) at 35 to 140 K/ps, at the stated density. Of several coolings of each, the amorphous one of lowest energy was annealed by the learned potential PET-MAD. The amorphous ones were 5 from NEP89. VASP, in r²SCAN+rVV10 without spin, then relaxed each glass's atoms at 0 K. Springs hindered gas molecules from forming while it was hot. The density is an input. So fast a quench leaves far more dangling bonds than a real film has, and the composition may really crystallise or unmix.", "remarks": ["Some of these results are doubtful; see the notes after them."], "cell": "Number 3 of 5. One cell's values scatter about the glass's.", "atoms_in_the_cell": {"C": 82, "H": 12, "Si": 14}, "structure": {"method": "A learned potential's quench, last relaxed in r²SCAN+rVV10 by our DFT code.", "cubic_cell_side_angstrom": 10.064, "positions_angstrom": {"C": [[8.89, 6.85, 7.4], [2.57, 5.57, 8.57], [3.68, 0.73, 2.03], [9.54, 3.68, 1.89], [4.84, 0.4, 6.42], [0.49, 5.46, 4.79], [1.34, 2.47, 5.81], [1.29, 9.95, 4.23], [4.08, 7.43, 9.03], [1.47, 4.94, 5.66], [8.14, 8.08, 7.63], [1.04, 0.15, 8.69], [7.83, 0.26, 1.1], [3.02, 6.75, 5.16], [5.31, 9.43, 7.14], [6.16, 7.08, 7.64], [5.21, 6.72, 8.56], [10.01, 6.76, 8.36], [5.5, 2.34, 4.21], [8.81, 2.01, 5.15], [9.34, 4.94, 9.89], [1.38, 4.94, 8.59], [9.44, 4.49, 4.15], [5.95, 8.18, 6.58], [2.4, 8.88, 3.99], [7.89, 0.12, 8.76], [0.42, 2.57, 10.0], [7.52, 8.62, 6.36], [1.94, 8.98, 0.48], [6.55, 2.42, 2.92], [0.77, 1.6, 2.2], [3.89, 4.85, 6.42], [0.74, 6.83, 4.24], [9.57, 4.81, 2.66], [8.17, 8.83, 8.88], [9.7, 2.81, 4.13], [3.21, 1.65, 3.15], [8.66, 9.94, 3.79], [8.12, 8.95, 1.23], [2.78, 5.49, 5.7], [0.76, 7.8, 8.68], [8.5, 0.6, 5.11], [9.6, 2.41, 2.64], [7.55, 3.97, 5.87], [4.25, 0.37, 5.08], [1.22, 1.26, 6.5], [4.66, 0.95, 1.13], [3.63, 4.72, 7.91], [7.97, 4.71, 4.66], [7.1, 2.78, 8.47], [1.13, 3.71, 7.86], [1.14, 2.5, 4.36], [2.83, 6.86, 9.24], [2.02, 7.44, 4.47], [7.62, 0.89, 9.91], [6.32, 3.84, 7.96], [1.3, 3.68, 6.46], [5.09, 3.9, 4.35], [0.06, 9.32, 3.46], [8.22, 8.16, 0.06], [7.93, 0.72, 7.47], [0.84, 2.56, 8.6], [8.19, 2.75, 6.21], [1.32, 0.15, 0.06], [1.78, 7.79, 9.71], [4.27, 1.45, 4.21], [7.83, 2.1, 7.41], [5.06, 4.44, 5.8], [7.96, 10.05, 6.26], [1.12, 0.04, 5.78], [1.04, 1.32, 7.93], [0.91, 1.4, 0.79], [6.32, 4.16, 6.55], [0.82, 9.01, 6.56], [9.75, 3.66, 0.47], [7.52, 6.65, 8.03], [0.83, 9.04, 7.96], [0.15, 5.51, 9.03], [1.64, 1.32, 3.49], [7.04, 2.19, 9.78], [9.92, 7.72, 3.39], [3.67, 9.2, 4.71]], "H": [[6.12, 2.03, 5.05], [7.79, 5.79, 4.79], [0.63, 8.05, 6.11], [3.34, 3.67, 8.06], [1.62, 3.39, 3.94], [5.52, 9.62, 8.19], [7.89, 8.04, 5.51], [4.17, 8.49, 9.25], [0.25, 9.6, 2.41], [9.07, 6.55, 6.37], [4.9, 0.14, 0.44], [4.73, 1.35, 6.93]], "Si": [[7.91, 6.3, 9.96], [4.69, 4.49, 1.04], [5.16, 4.88, 8.9], [6.46, 6.09, 1.83], [3.61, 3.73, 3.13], [0.36, 6.38, 1.98], [6.67, 4.3, 3.34], [4.52, 7.17, 2.55], [8.04, 1.24, 2.63], [2.79, 5.56, 2.05], [5.79, 2.41, 1.13], [3.05, 9.01, 2.05], [4.66, 7.69, 5.06], [8.06, 8.19, 3.0]]}}, "density": {"method": "It's an input.", "g_per_cm3": 2.27}, "pressure": {"method": "The static pressure at that density, in r²SCAN+rVV10 by our DFT code.", "known_error": "It was within 1.5 GPa of VASP's in 19 films. It depends on the quench, and isn't a prediction of a deposited film's stress.", "gpa": -3.4}, "thermal_conductivity": {"method": "Calculated by the harmonic theory of Allen and Feldman, in r²SCAN+rVV10 without spin, by our plane-wave PAW DFT code. That relaxed the cell's atoms again at its volume, to 0.003 eV/Å, and found its force constants by perturbation theory, at 500 eV and the k-point (¼, ¼, ¼). They were interpolated to 4×4×4 wavevectors. The long-ranged forces of the Born charges are left out in this cell, where the filled and empty levels at that k-point, which may be a defect's, lie within 0.5 eV, and the levels there are smeared by 0.05 eV. A mode's diffusivity sums its couplings to the others by the heat flux, and we gave that sum's delta function a Gaussian's standard deviation of 2.3 meV, which is four spacings of the lower half of the modes. The modes have Bose–Einstein statistics, and the structure is frozen at every temperature. Anharmonicity, the long free paths of sound waves, any electrons' heat and a film's interfaces are left out.", "known_error": "It failed its check, and can read far too low. For 17 films of silicon nitride, silicon and carbon at room temperature, it gave a median 0.7 of the measured value, and 0.4 to 1.0 for eight in ten. It told them apart no better than one constant does. Hydrogenated silicon came out at a third of the measured value, and a bulk diamond-like carbon at under a tenth. Three carbon films read 0.8 to 1.5 at room temperature, and 0.4 to 0.9 at 100 K.", "cautions": ["Some of these results are doubtful; see the notes after them."], "at_300_k_w_per_m_k": 1.2, "along_x_y_and_z_at_300_k_w_per_m_k": [0.899, 1.43, 1.27], "by_temperature_w_per_m_k": {"100 K": 0.383, "150 K": 0.638, "200 K": 0.862, "250 K": 1.05, "300 K": 1.2, "400 K": 1.41, "500 K": 1.55, "600 K": 1.63}, "notes_on_the_results": {"cautions": ["In this cell, halving or doubling the Gaussian changes the value at 100 K by 15%."]}}, "notes_on_the_results": {"remarks": ["1 of the 6 melts ended with crystallites or stacked layers, and is left out."]}, "run_times": ["r²SCAN+rVV10 relaxation, perturbation theory and Allen–Feldman sums in our DFT code (108 atoms): 483 s on 16 vCPUs (AMD EPYC)."]}